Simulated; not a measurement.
{"material": "amorphous Si₉₃Mg₇ oxynitride with 82% N", "nominal_atomic_percent": {"Mg": 2.96, "N": 47.38, "O": 10.4, "Si": 39.26}, "how_its_cells_were_made": "The learned potential PET-MAD-S 1.6 cooled 6 melts of about 98 atoms (starting temperature 3600 to 4300 K) at 79 to 96 K/ps, with its pressure corrected to DFT's, to 45% of their starting temperature, and then to 300 K in a few ps. VASP, in r²SCAN+rVV10 without spin, then relaxed each glass's atoms and volume at 0 K. Springs kept the hot anions from pairing. So fast a quench leaves more disorder than a real glass has, and the composition may really crystallise or unmix.", "cell": "Number 4 of 6. One cell's values scatter about the glass's.", "atoms_in_the_cell": {"Mg": 3, "N": 46, "O": 10, "Si": 38}, "structure": {"method": "A learned potential's quench, last relaxed in r²SCAN+rVV10 by our DFT code.", "cubic_cell_side_angstrom": 10.402, "positions_angstrom": {"Mg": [[0.61, 6.57, 6.86], [8.1, 5.53, 9.5], [6.29, 8.08, 8.54]], "N": [[1.43, 4.32, 1.47], [9.43, 8.49, 0.35], [0.62, 3.24, 3.91], [4.11, 0.31, 5.95], [9.98, 5.94, 0.25], [7.03, 8.3, 6.56], [8.87, 3.94, 8.73], [6.17, 10.04, 4.15], [2.67, 5.75, 9.96], [9.59, 7.18, 2.79], [4.64, 0.47, 1.09], [3.15, 8.61, 7.55], [2.33, 1.38, 2.83], [8.61, 9.9, 2.2], [3.26, 4.09, 3.6], [4.68, 1.79, 3.52], [9.83, 8.24, 5.72], [3.65, 9.33, 3.22], [5.29, 9.96, 8.69], [1.15, 4.3, 8.81], [9.04, 4.24, 2.32], [8.46, 3.39, 5.0], [0.87, 7.31, 8.67], [6.44, 2.08, 5.41], [10.33, 1.82, 1.61], [10.28, 5.67, 5.22], [9.27, 9.84, 7.55], [7.96, 1.77, 7.62], [4.58, 4.32, 1.54], [8.8, 0.49, 5.01], [7.34, 6.01, 1.06], [5.21, 6.47, 7.5], [6.34, 4.03, 3.63], [6.44, 4.0, 7.03], [5.1, 6.67, 0.23], [6.28, 4.36, 9.44], [6.01, 7.64, 2.89], [2.84, 6.78, 2.03], [6.58, 8.83, 0.27], [7.74, 1.76, 2.65], [4.68, 7.61, 5.3], [8.53, 7.24, 8.49], [0.11, 1.69, 8.68], [8.37, 0.64, 10.22], [1.08, 9.4, 2.1], [2.78, 0.98, 7.93]], "O": [[2.02, 1.12, 0.24], [6.93, 5.75, 5.35], [1.1, 0.19, 5.84], [0.15, 3.33, 6.57], [2.53, 2.41, 5.52], [2.6, 6.06, 7.01], [3.9, 4.13, 8.09], [3.02, 8.4, 10.21], [1.12, 9.76, 9.14], [1.45, 7.69, 4.14]], "Si": [[10.14, 4.02, 5.15], [5.76, 5.09, 0.54], [10.3, 7.12, 4.41], [7.42, 3.32, 8.24], [6.78, 4.07, 5.35], [1.09, 5.1, 10.37], [9.93, 8.67, 1.97], [0.19, 3.42, 2.28], [4.82, 3.47, 3.07], [4.04, 10.17, 7.6], [2.31, 8.3, 2.88], [8.1, 9.49, 0.47], [5.32, 0.98, 4.9], [3.89, 0.59, 2.56], [1.56, 0.9, 9.11], [6.26, 7.41, 1.33], [2.5, 0.99, 6.24], [3.8, 7.25, 6.74], [7.7, 0.23, 3.63], [6.17, 7.01, 6.01], [5.3, 10.03, 10.33], [10.32, 3.32, 8.18], [9.99, 9.97, 5.95], [5.36, 4.82, 8.01], [2.96, 4.97, 2.16], [2.03, 8.47, 8.87], [9.87, 7.36, 9.56], [3.44, 6.96, 0.42], [7.99, 1.76, 5.88], [7.85, 3.35, 3.26], [8.58, 8.28, 7.1], [1.31, 0.76, 1.66], [2.61, 5.04, 8.39], [8.8, 1.19, 1.44], [2.26, 2.72, 3.96], [8.97, 5.87, 1.72], [9.04, 0.81, 8.56], [5.13, 8.62, 3.87]]}}, "density": {"method": "The volume that VASP's r²SCAN+rVV10 gave after the learned potential's quench.", "known_error": "It was 4% from the measured density (root mean square) in 45 oxide glasses and dense films.", "g_per_cm3": 2.87}, "thermal_conductivity": {"method": "Calculated by the harmonic theory of Allen and Feldman, in r²SCAN+rVV10 without spin, by our plane-wave PAW DFT code. That relaxed the cell's atoms again at its volume, to 0.003 eV/Å, and found its force constants by perturbation theory, at 500 eV and Γ. They were interpolated to 4×4×4 wavevectors, with the long-ranged forces of the Born charges. A mode's diffusivity sums its couplings to the others by the heat flux, and we gave that sum's delta function a Gaussian's standard deviation of 1.8 meV, which is four spacings of the lower half of the modes. The modes have Bose–Einstein statistics, and the structure is frozen at every temperature. Anharmonicity, the long free paths of sound waves, any electrons' heat and a film's interfaces are left out.", "known_error": "It usually reads low, and it failed its check on films. For about 55 bulk oxide glasses at room temperature, it gave a median 0.8 of the measured value, and 0.65 to 1.1 for eight in ten. About a quarter of those were measured as diffusivities, which we multiplied by our own heat capacities. For 19 oxide and nitride films the median was 0.8 too, but that range was 0.5 to 1.6, and it predicted the changes between one laboratory's films no better than assuming none. In–Zn and In–Ga–Zn oxides read 0.45 to 0.75, and no oxide of Hf or Zr could be checked. Other temperatures are nearly unchecked, and the cold values can be much lower still, as Si₃N₄'s was at 100 K.", "cautions": ["Some of these results are doubtful; see the notes after them."], "at_300_k_w_per_m_k": 1.28, "along_x_y_and_z_at_300_k_w_per_m_k": [1.35, 1.24, 1.26], "by_temperature_w_per_m_k": {"100 K": 0.477, "150 K": 0.766, "200 K": 0.988, "250 K": 1.16, "300 K": 1.28, "400 K": 1.45, "500 K": 1.56, "600 K": 1.62}, "notes_on_the_results": {"cautions": ["In this cell, halving or doubling the Gaussian changes the value at 100 K by 15%."]}}, "dielectric_response": {"method": "Perturbation theory in r²SCAN+rVV10 by our DFT code, on a shifted 2×2×2 mesh, with the ions' part from the harmonic modes at Γ. One soft mode can dominate that part in a cell.", "known_error": "These weren't themselves checked against measurements. In 356 oxide cells both constants were a median 2% above those of a method in VASP, whose static constant erred by about 25% against measured oxides. That one was 1.6 to 1.8 times too high for five of nine films with much La or Zr, and only 0.4 to 0.6 of the four highest measured constants, those of Nb₂O₅, SrTa₂O₆, LaLuO₃ and a bismuth borate.", "electronic_dielectric_constant": 3.7, "static_dielectric_constant": 7.71, "mean_born_charges_e": {"Mg": 1.98, "N": -2.37, "O": -1.96, "Si": 3.23}}, "run_times": ["r²SCAN+rVV10 relaxation, perturbation theory with a field and Allen–Feldman sums in our DFT code (97 atoms): 377 s on 16 vCPUs (AMD EPYC)."]}